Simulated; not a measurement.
{"formula": "Bi2FeTiO6", "space_group": "P2_1/c", "property": "band gap", "method": {"name": "HSE06, without phonons or spin–orbit coupling, but for the values that name the coupling", "program": "dft", "known_error": "In our tests on 44 magnetic insulators of 3d metals, HSE06 missed the measured gap, mostly an edge of absorption, by 0.7 eV on average, and was usually too wide."}, "notes": ["Whether the gap is direct is judged in the zone of the magnetic cell, which is twice as large as the crystal's primitive cell and folds its bands.", "That is with the moments along c, and is only an estimate, since a magnet's band edges may be other states in the two methods.", "The remaining notes are on the crystal's structure and ground state.", "r²SCAN+U can choose the wrong magnetic order, or give one to a crystal that really has none."], "caution": "The crystal's structure or ground state is in some doubt; see the notes after the results.", "structure": {"cell": {"a": 5.467, "b": 5.851, "c": 9.366, "beta": 124.51}, "sites": [["Bi", "4e", 0.2382, 0.05, 0.7492], ["Fe", "2a", 0, 0, 0], ["Ti", "2d", 0.5, 0, 0.5], ["O", "4e", 0.1523, 0.1741, 0.4541], ["O", "4e", 0.2782, 0.7103, 0.4481], ["O", "4e", 0.361, 0.0338, 0.2535]], "relaxed_in": "r²SCAN+U (U = 2.5 eV on Fe and 1.4 eV on Ti)", "starting_structure": "a calculated one from the Alexandria database"}, "values": {"band_gap_eV": 2.33, "gap_type": "indirect", "least_direct_gap_eV": 2.36, "band_gap_with_spin_orbit_eV": 2.01, "sizes_of_the_largest_moments_within_atomic_spheres_μB": {"Fe": 3.45}}, "ground_state": {"method": "r²SCAN+U", "program": "dft", "energy_above_hull_meV_per_atom": 49, "band_gap_eV": 1.88, "band_gap_with_spin_orbit_eV": 1.56, "magnetic_order": "antiferromagnetic"}, "notes_on_the_results": {"notes": ["The gap with spin–orbit coupling is HSE06's, less the 0.32 eV that the coupling takes from the gap in r²SCAN+U on this structure.", "The remaining notes are on the crystal's structure and ground state.", "Another structure of this formula, one from the Materials Project in space group P1, lies 10 meV per atom below the crystal.", "The ground state's band edges weren't searched for again with spin–orbit coupling, so its gap with that may be too wide."]}, "run_times": {"this_property": ["HSE06 single point, 2 runs (40 atoms, 16 k-points, spin-polarised): 2.8 to 3.4 min each on 32 vCPUs (Intel Xeon).", "PBEsol+U single point, 2 runs (40 atoms, 9 k-points, spin-polarised): 35 to 39 s each on 4 vCPUs (Intel Xeon).", "PBEsol+U search for the lowest filling of the orbitals (40 atoms, 9 k-points, spin-polarised, light settings): 2.0 min on 4 vCPUs (Intel Xeon).", "Together these used 3.5 vCPU-hours."]}}